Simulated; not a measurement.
{"material": "amorphous La₁O₁.₀₉N₀.₂₇ on monolayer WS₂", "family": "amorphous insulators on monolayer channels", "design": {"channel": "WS2", "host": "La", "guest": null, "share": 0.1, "nitrogen": 0.2}, "what": "band alignment of amorphous La₁O₁.₀₉N₀.₂₇ and monolayer WS₂, as the mean of 16 stacks", "method": "A stack is periodic, with one perfect trigonal prismatic sheet of 12 formula units between the two faces of a film of the insulator. The film was melted and quenched alone by the learned potential PET-MAD, with every mass set to 25 u, and four hydrogens on each face, which extra anions balance (two H₂O in an oxide). Restraints kept it within 21 Å, the anions apart, and each hydrogen on an anion near its face. That potential, with D3's dispersion, laid the sheet on the film and set the stack's height. Then r²SCAN+rVV10 relaxed its atoms for up to about eight steps at Γ, and r²SCAN at one other k-point lined up the sheet and the film's middle by the potentials at their atoms. The insulator's edges are medians over 6 cells of the glass alone, which PET-MAD quenched and r²SCAN relaxed. They are from PBE0 with 1/ε∞ of exact exchange, in one snapshot of PET-MAD's zero-point and 300 K vibrations. The sheet is cut from the 2H crystal, as r²SCAN+rVV10 relaxes that. Its edges are the free sheet's in HSE06, each moved as spin–orbit coupling moves r²SCAN's. The code is our DFT code, but for the crystal, the spin–orbit shifts and the glass's ε∞, which are VASP's. The optical permittivity is from r²SCAN in VASP.", "check_against_measurements": {"summary": "This method failed its check, against 20 barriers for holes by photoemission on MoS₂ and WS₂ of one or more layers. A change of insulator was 1.31 eV off (root mean square), where 0.5 was allowed and predicting no change gives 1.28. The values were 1.0 eV off, and the worst, one each of TiO₂ and ZnO, 2.5 eV. Three changes of channel on silica were 0.95 eV off, against 0.57. Six conduction edges by internal photoemission were from 0.4 eV too low to 1.4 eV too high. These figures are from before hydrogen was tethered to the anions in the melt. The channel's gap, which the barrier for electrons subtracts, is unchecked, as are the density, the permittivity and the bonds.", "properties": {}}, "caveats": ["The barriers rest on the dipoles of the film's faces, which the potential and the assumed amount of hydrogen set, and the standard errors leave that out. The potential feels no long-range field, and nothing keeps a film unpolarised. So a stack's barriers are for the film's middle, between faces whose own can differ by 2 eV. An insulator that is grown on a sheet may meet it quite differently, and its screening of the sheet's gap isn't included.", "A stack has a gap if r²SCAN gives it over 0.3 eV at its one k-point. The others are averaged in, and the mean is unsound if they are the majority.", "By our own rule, a cell is partly crystallised if its cations' strongest Bragg peak is over half a perfect crystal's. Glassy ones have 0.15 to 0.4 of it, and some lie between.", "The hybrid's gaps of these glasses can miss those of real films by about 2 eV either way. Silica's is 9.9 eV against a measured 8.9 (Afanas'ev and Stesmans, 2000).", "The quick quench leaves defects in some films, such as molecules of water, or silicon with under four anions."], "percent_of_stacks_with_a_gap": 0.0, "channel_gap_ev": 2.09, "values": {"electron_barrier_ev": null, "hole_barrier_ev": null, "insulator_gap_ev": 3.208, "density_g_cm3": 5.848, "optical_permittivity": 4.735}, "standard_errors_of_sampling": {"electron_barrier_ev": 0.085, "hole_barrier_ev": 0.075, "insulator_gap_ev": 0.073, "density_g_cm3": 0.071, "optical_permittivity": 0.062}, "standard_deviation_between_stacks_ev": 0.2, "with_the_glass_edges_from": {"r2scan": {"electron_barrier_ev": null, "hole_barrier_ev": null}, "hse06": {"electron_barrier_ev": null, "hole_barrier_ev": null}, "dielectric_dependent_pbe0_at_rest": {"electron_barrier_ev": null, "hole_barrier_ev": null}}, "partly_crystallised_but_counted_with_the_rest": {"stacks": "5 of 16", "cells_of_the_glass": "1 of 6"}, "estimate_for_four_sheets": {"how": "No such stack was calculated. Four free sheets' edges are placed by the potentials at their outermost sheet's atoms, in the monolayer's line-up. They are from a 6×6 k-mesh, which can widen the gap by about 0.1 eV.", "electron_barrier_ev": null, "hole_barrier_ev": null, "channel_gap_ev": 1.674}, "definitions": "The barrier for holes is the channel's valence edge less the insulator's, and that for electrons is the insulator's conduction edge less the channel's. By our own rule, the glass's valence edge passes over one filled level for every 20 anions, which in oxides usually puts it 0.2 to 0.7 eV under the highest, and with nitrogen can put it further. Its conduction edge passes over up to as many empty levels that are spread over fewer than ten atoms.", "notes_on_the_results": {"why_null": "Most of this design's stacks have no gap, so charge can cross their interfaces and pin the line-up. The mean barriers are left null, as are those of each stack with no gap."}, "run_times": ["r²SCAN and HSE06 on the channel in our DFT code, 2 runs (3 to 12 atoms): 22 to 28 s each on 16 vCPUs (AMD EPYC, Intel Xeon).", "melt, quench and vibrations of the glass with PET-MAD, 6 runs (92 atoms): 1,346 to 2,414 s each on 4 vCPUs (AMD EPYC).", "r²SCAN relaxation of the glass in our DFT code, 6 runs (92 atoms): 142 to 926 s each on 16 vCPUs (AMD EPYC, Intel Xeon).", "levels of the glass in our DFT code, once with HSE06 and twice with dielectric-dependent PBE0, 6 runs (92 atoms): 283 to 610 s each on 16 vCPUs (AMD EPYC, Intel Xeon).", "melt and quench of the film with PET-MAD, 16 runs (111 atoms): 1,214 to 1,826 s each on 4 vCPUs (AMD EPYC).", "relaxation of the sheet on the film with PET-MAD and D3, 16 runs (147 atoms): 269 to 504 s each on 4 vCPUs (AMD EPYC).", "r²SCAN+rVV10 relaxation of the stack in our DFT code, 16 runs (147 atoms): 82 to 388 s each on 16 vCPUs (AMD EPYC, Intel Xeon)."]}